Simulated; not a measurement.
{"formula": "C7H13CoN6", "space_group": "P2_1/m", "property": "refractive index and optical absorption", "method": {"name": "r²SCAN+rVV10 by independent particles, moved to HSE06's gap, without excitons, local fields, phonons or spin–orbit coupling", "program": "dft"}, "notes": ["The onsets rest on HSE06's gap, which is too narrow in such crystals, and leave out excitons, which lower a real edge and so take back much of that error, or reverse it. In our two tests, that gap lay 0.3 and 0.4 eV above the measured edge of absorption.", "Coordinates of k are in the reciprocal axes of the conventional cell.", "The remaining notes are on the crystal's structure and ground state.", "In a crystal of molecules, the gap in r²SCAN+rVV10 was typically 35 to 45% narrower than by G₀W₀ in our tests."], "caution": "Some of these results are doubtful; see the notes after them.", "values": {"refractive_index_at_long_wavelengths": 1.63, "electronic_permittivity": 2.66, "refractive_index_at_589_nm": 1.65, "refractive_index_at_589_nm_by_polarisation": {"along b": 1.63, "at 53° from c": 1.65, "at 27° from a": 1.67}, "birefringence_at_long_wavelengths": 0.043, "birefringence_at_589_nm": 0.047, "abbe_number": 50, "onset_of_direct_absorption_at_1_per_μm_eV": 6.07, "onset_above_band_gap_eV": 0.04, "onset_of_direct_absorption_at_10_per_μm_eV": 7.09, "direct_absorption_at_589_nm_per_μm": 0, "efficiency_of_an_ideal_solar_cell_0.5_μm_thick_by_direct_absorption_percent": 0.0}, "structure": {"cell": {"a": 6.448, "b": 12.319, "c": 7.22, "beta": 115.86}, "sites": [["Co", "2e", 0.1411, 0.25, 0.4876], ["C", "2e", 0.338, 0.25, 0.7652], ["C", "4f", -0.0159, 0.6478, 0.8974], ["C", "4f", 0.0513, 0.6493, 0.4784], ["C", "4f", 0.2673, 0.1186, 0.2229], ["N", "2e", 0.4747, 0.25, 0.9363], ["N", "2e", 0.9646, 0.25, 0.1843], ["N", "4f", 0.1793, 0.5907, 0.4545], ["N", "4f", 0.3275, 0.1333, 0.4441], ["H", "2e", 0.7895, 0.25, 0.1368], ["H", "4f", 0.0324, 0.6553, 0.0622], ["H", "4f", 0.0913, 0.5852, 0.8752], ["H", "4f", 0.2887, 0.0619, 0.4947], ["H", "4f", 0.2968, 0.0343, 0.1933], ["H", "4f", 0.3782, 0.1694, 0.1813], ["H", "4f", 0.5021, 0.1424, 0.5223]], "relaxed_in": "r²SCAN+rVV10", "starting_structure": "a measured one from the Crystallography Open Database"}, "ground_state": {"method": "r²SCAN+rVV10", "program": "dft", "energy_above_hull_meV_per_atom": 139, "magnetic_order": "none"}, "notes_on_the_results": {"notes": ["The shift to HSE06's gap, of 2.02 eV, is probably set by d or f levels. It would then be false for the other transitions, and this spectrum far from the real one.", "Every transition is moved up by 2.02 eV, which makes the least direct gap 6.03 eV, as in HSE06. That is also its band gap.", "The transition across r²SCAN+rVV10's least direct gap, at a point near k = (0.58, 0, −0.26), is forbidden or nearly so: its Kane energy 2|p|²/m is under 0.01 eV. The first transition at that point whose mean Kane energy is 1 eV or more lies 1.33 eV higher.", "The polarisations' onsets lie close together: their spread, from where one reaches 1 per μm to where all do, is 0.08 eV.", "Up to 13 eV, the mean ε₂, smoothed by 0.1 eV, has 5 peaks, of which the lowest in energy and the most prominent are 0.30 at 6.3 eV, 4.2 at 7.4 eV, 2.3 at 8.6 eV and 2.8 at 9.7 eV.", "If this gap lies between the filled and the empty d levels of Co, HSE06 may overstate it, since in pyrite it sets such levels over 1 eV farther apart than GW does (Zhang and Jiang, 2021, Front. Chem. 9, 747972). The onsets would then be too high, and the index too low.", "The remaining notes are on the crystal's structure and ground state.", "Its volume ends 5% smaller than in the measured structure from which it began. The calculation leaves out thermal and zero-point expansion."], "on_the_method": {"known_error": "In our test on pyrite, in which so large a shift was set by d levels, this method put the edge of absorption over 1 eV too high."}}, "run_times": {"this_property": ["HSE06 single point with band energies (54 atoms, 12 k-points, bands at 9 k-points): 48 s on 16 vCPUs (Intel Xeon).", "r²SCAN+rVV10 single point with independent-particle optics (54 atoms, 40 k-points, 226 bands, k·p interpolation between the k-points): 88 s on 16 vCPUs (Intel Xeon).", "r²SCAN+rVV10 single point with independent-particle optics (54 atoms, 40 k-points, 1 k-point for the optics, 91 empty bands): 37 s on 16 vCPUs (Intel Xeon).", "Together these used 46 vCPU-minutes."]}}